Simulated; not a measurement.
{"formula": "Rb2LiCl3", "space_group": "Cmcm", "property": "relaxed structure and formation energy", "method": {"name": "r²SCAN+rVV10", "program": "dft"}, "notes": ["A learned potential took the relaxation's first steps, and DFT finished it. No distortion of lower symmetry was looked for, except any that an order of spins or orbitals brings, so the crystal may be unstable against one.", "The hull is built from a list of measured and predicted phases of these elements, in the same method. Most of those were relaxed by a learned potential and then loosely by DFT, which in a few left the potential's cell as it was.", "A label such as Rb1 counts that element's sites, in the structure's order.", "The formation energy is relative to bcc Rb, bcc Li and Cl₂ molecules.", "The gap of a halide in r²SCAN+rVV10 is typically 25 to 35% too narrow, by our tests."], "values": {"formation_energy_eV_per_atom": -2.23, "energy_above_hull_meV_per_atom": 2, "cohesive_energy_eV_per_atom": 3.43, "band_gap_eV": 5.84, "gap_is_direct": true, "least_direct_gap_eV": 5.84, "density_g_per_cm3": 2.88, "volume_Å3_per_atom": 27.28, "magnetic_order": "none", "dimensions_of_bonding": 3, "is_polar": false, "nearest_neighbours_Å": {"Li–Cl": 2.35, "Rb–Cl": 3.26}, "neighbours": {"Rb1": "8 Cl (4 at 3.30 and 4 at 3.37 Å) [RbCl₈ cube]", "Rb2": "8 Cl (2 at 3.26, 4 at 3.33 and 2 at 3.76 Å)", "Li": "4 Cl (2 at 2.35 and 2 at 2.39 Å) [LiCl₄ tetrahedron, angles 106 to 115°]", "Cl1": "2 Li at 2.39 Å (115° apart) and 4 Rb (2 at 3.26 and 2 at 3.76 Å)", "Cl2": "1 Li at 2.35 Å and 6 Rb (2 at 3.30, 2 at 3.33 and 2 at 3.37 Å)"}, "shortest_distances_of_other_pairs_Å": {"Rb–Rb": 3.69, "Rb–Li": 3.82}, "lowest_mixture_of_other_formulas": [{"formula": "RbLiCl2", "space_group": "Cmcm", "share_of_atoms": 0.667, "formation_energy_eV_per_atom": -2.208, "structure_is_from": "the Materials Project"}, {"formula": "RbCl", "space_group": "Pm-3m", "share_of_atoms": 0.333, "formation_energy_eV_per_atom": -2.282, "structure_is_from": "the Materials Project"}], "energy_above_that_mixture_meV_per_atom": 2}, "structure": {"cell": {"a": 4.025, "b": 22.087, "c": 7.366}, "sites": [["Rb", "4c", 0, 0.0044, 0.25], ["Rb", "4c", 0, 0.8253, 0.25], ["Li", "4c", 0, 0.6512, 0.25], ["Cl", "4c", 0, 0.2092, 0.25], ["Cl", "8f", 0, 0.4132, 0.0039]], "relaxed_in": "r²SCAN+rVV10", "before_relaxation": {"source": "a calculated one, made by putting other elements into a structure from the Materials Project or the Crystallography Open Database and relaxing it with the learned potential PET-OMat", "space_group": "Cmcm", "cell": {"a": 4.122, "b": 22.539, "c": 7.588}, "sites": [["Rb", "4c", 0, 0.0059, 0.25], ["Rb", "4c", 0, 0.8246, 0.25], ["Li", "4c", 0, 0.651, 0.25], ["Cl", "4c", 0, 0.2086, 0.25], ["Cl", "8f", 0, 0.4126, 0.002]]}}, "notes_on_the_results": {"notes": ["Through its 4 Cl, Li shares corners with 2 Li (Li–Cl–Li 115°). That count leaves out Rb.", "The RbCl in the mixture lies 5 meV per atom below its usual form, which is in space group Fm-3m (COD 9009736).", "Another structure of this formula, one built by analogy with a form of Rb₂CuCl₃, in space group Pnma, lies 3 meV per atom below the crystal, which counts as a tie, and its volume is about 5% larger.", "The relaxed crystal is itself among the listed phases, one built by analogy.", "No moments survive from a start with parallel spins.", "The band gap is direct, at Γ."], "on_the_method": {"known_error": "On compounds with a large volume per atom in our tests, it missed measured formation enthalpies by 0.06 eV per atom and volumes by 1.7% on average. Its competing phases and elements may have used any of our builds. Put on one zero, their energies agreed within 0.13 meV per atom in nine of ten, but about one magnetic run in fifty ended in another state."}}, "run_times": {"relaxation_and_ground_state": ["r²SCAN+rVV10 single point, 2 runs (12 atoms): 10 s (135 k-points) and 13 s (36 k-points, spin-polarised) on 4 vCPUs.", "r²SCAN+rVV10 relaxation (12 atoms, 36 k-points, 5 steps): 12 s on 4 vCPUs (Intel Xeon 6975P-C).", "r²SCAN+rVV10 single point with band energies, 2 runs (12 atoms, 36 k-points): 6 s (bands at 16 k-points) and 13 s (bands at 62 k-points) on 4 vCPUs.", "Together these used 3.6 vCPU-minutes."]}}